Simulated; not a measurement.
{"formula": "CsAmI3", "space_group": "Cmcm", "property": "magnetic ground state among collinear orders", "method": {"name": "r²SCAN+rVV10", "program": "dft", "known_error": "On compounds of Ce, Yb and the actinides in our tests, it told rightly whether a magnet has a net moment or is an antiferromagnet in 29 of 41, and gave moments to 30 of 43 that have no magnetic order."}, "notes": ["The moments are spins alone, and a site's is that within a sphere whose radius is about 0.4 of its atom's shortest bond.", "The values with spin–orbit coupling rest on a further run, with no atom moved and the spins started along c. All the others leave it out.", "Nearly all the compounds of Am from which the hull is built are copies of like elements' compounds, so a missing competing phase is likelier than usual.", "In our tests against measurement, r²SCAN bound trivalent americium too weakly, by about 0.8 eV for each Am atom, and tetravalent by 0.4. So it can make americium divalent where it really isn't.", "r²SCAN puts the filled 5f levels of americium too high and the empty ones too low, so the real gap may be much wider than r²SCAN's, as it was by 1.5 to 2 eV in our tests of three dioxides.", "The ground state's two gaps alone don't show whether spin–orbit coupling has inverted the bands.", "With spin–orbit coupling a gap in r²SCAN+rVV10 is usually too narrow, unless the bands are inverted, so it needn't be nearer the real one than the gap without."], "caution": "Some of these results are doubtful; see the notes after them.", "structure": {"cell": {"a": 4.711, "b": 15.523, "c": 12.336}, "sites": [["Cs", "4c", 0, 0.2521, 0.25], ["Am", "4a", 0, 0, 0], ["I", "4c", 0, 0.9468, 0.25], ["I", "8f", 0, 0.3612, 0.5445]], "relaxed_in": "r²SCAN+rVV10", "starting_structure": "a guess, made by putting other elements into another crystal's structure, with its cell estimated from like compounds, by learned potentials and a fit to DFT's volumes"}, "values": {"magnetic_order": "ferromagnetic", "kind_of_order_is_decided_in_this_method": false, "net_moment_μB_per_formula_unit": 7.0, "magnetisation_T": 0.36, "site_moments_μB": {"Am": 6.71}, "with_spin_orbit": {"sizes_of_spin_moments_μB": {"Am": 6.55}, "net_spin_moment_μB_per_formula_unit": 6.87}, "without_it_on_the_same_k_points": {"sizes_of_spin_moments_μB": {"Am": 6.71}, "net_spin_moment_μB_per_formula_unit": 7.0}, "list_of_orders": [{"order": "parallel spins", "energy_meV_per_magnetic_atom": 0}, {"order": "spins opposed in none of the Am–Am pairs at 4.71 Å, none at 6.17 Å and all at 8.11 Å", "energy_meV_per_magnetic_atom": 0.1}, {"order": "spins opposed in none of the Am–Am pairs at 4.71 Å, half at 6.17 Å and none at 8.11 Å", "energy_meV_per_magnetic_atom": 1.6}, {"order": "spins opposed in none of the Am–Am pairs at 4.71 Å, half at 6.17 Å and all at 8.11 Å", "energy_meV_per_magnetic_atom": 1.7}, {"order": "spins opposed in none of the Am–Am pairs at 4.71 Å, all at 6.17 Å and none at 8.11 Å", "energy_meV_per_magnetic_atom": 2.8}]}, "ground_state": {"method": "r²SCAN+rVV10", "program": "dft", "energy_above_hull_meV_per_atom": 6}, "notes_on_the_results": {"notes": ["By their coarse meshes of k-points, the list's energies can be several meV off.", "The magnetic order is undecided, since the lowest states are too close to rank with confidence. One of them has opposed spins and no net moment, and the values are for another. The pairs that I bridges at over 140° are Am–I–Am at 6.17 Å (150°).", "This is the lowest state found from ten collinear starts. The list's distances and energies, per Am, are from rougher runs with fewer k-points, on the structure relaxed from parallel spins. With the full k-points, and relaxed only where that promised a gain, the best other state lies 0.2 meV per Am higher. The gap depends on the order: in r²SCAN+rVV10 and on the same k-points, another state, with opposed spins and no net moment, has a gap that is 0.15 eV wider. The list leaves out further states, from +2.9 up."]}}